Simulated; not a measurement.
{"formula": "K3MnZr2S6", "space_group": "C2/m", "property": "magnetic ground state among collinear orders", "method": {"name": "r²SCAN", "program": "dft", "known_error": "On metals of V to Ni other than oxides and halides in our tests, it told rightly whether a magnet has a net moment or is an antiferromagnet in 82 of 96, made strong magnets' net moments 14% too large on average, and gave moments to 13 of 22 that have no magnetic order. Its competing phases and elements may have used any of our builds. Put on one zero, their energies agreed within 0.13 meV per atom in nine of ten, but about one magnetic run in fifty ended in another state."}, "notes": ["The moments are spins alone, and a site's is that within a sphere whose radius is about 0.4 of its atom's shortest bond.", "Plain r²SCAN's moments in the antiferromagnetic metals that we tested were about right where the measured ones are large, but 1 to 2 μB too high where those are about 2 μB or less. Plain r²SCAN also gives moments, small or large, to many metals that have no magnetic order.", "Without a U, r²SCAN can turn an insulating sulfide or selenide with moments into a metal, as r²SCAN did GaV₄S₈ in our tests, though most such metals had no gap in HSE06 either."], "caution": "Some of these results are doubtful; see the notes after them.", "structure": {"cell": {"a": 6.583, "b": 11.403, "c": 7.623, "beta": 106.71}, "sites": [["K", "2a", 0, 0, 0], ["K", "4g", 0, 0.3354, 0], ["Mn", "2d", 0, 0.5, 0.5], ["Zr", "4h", 0, 0.1669, 0.5], ["S", "4i", 0.2286, 0, 0.6958], ["S", "8j", 0.2341, 0.3315, 0.6966]], "relaxed_in": "r²SCAN", "starting_structure": "a calculated one from the Alexandria database"}, "values": {"magnetic_order": "antiferromagnetic", "kind_of_order_is_decided_in_this_method": true, "net_moment_μB_per_formula_unit": 0.0, "site_moments_μB": {"Mn": [4.35, -4.35], "Zr": [0.18, -0.18]}, "list_of_orders": [{"order": "the ground state's order (spins opposed in none of the Mn–Mn pairs at 6.58 Å and all at 7.62 Å)", "energy_meV_per_magnetic_atom": -5.6}, {"order": "parallel spins", "energy_meV_per_magnetic_atom": 0}, {"order": "spins opposed in 1/3 of the Mn–Mn pairs at 6.58 Å and all at 7.62 Å", "energy_meV_per_magnetic_atom": 21}, {"order": "spins opposed in 2/3 of the Mn–Mn pairs at 6.58 Å and all at 7.62 Å", "energy_meV_per_magnetic_atom": 40}]}, "ground_state": {"method": "r²SCAN", "program": "dft", "energy_above_hull_meV_per_atom": 30}, "notes_on_the_results": {"notes": ["By their coarse meshes of k-points, the list's energies can be several meV off.", "Spins are parallel out to 6.58 Å, and opposed in all of the Mn–Mn pairs at 7.62 Å and in all at 8.52 Å. The spins form alternating (001) layers, 7.3 Å apart. With its spins parallel, the net moment is 4.01 μB per formula unit, which counts the spin outside the spheres too.", "This is the lowest state found from seven collinear starts. The list's distances and energies, per Mn, are from rougher runs with fewer k-points, on the structure relaxed from parallel spins. With the full k-points, and relaxed only where that promised a gain, this state lies 5.2 meV per Mn below parallel spins. Relaxing this order promised next to no gain, so its structure is the one to which the parallel start relaxed. The list leaves out further states, from +40 up.", "The ground state's Fermi level lies about 0.4 eV above a gap of about 1.2 eV, with 2 electrons between them for every 24 atoms."]}}